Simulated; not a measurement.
{"material": "amorphous SiO₂/largely crystalline HfO₂ with an oxide layer of Pr, at 10.9×10¹⁴ cations/cm²", "family": "thinner and thicker dipole layers between amorphous silica and largely crystalline hafnia", "design": {"dopant": "Pr", "codopant": null, "share": 50, "cations": 12}, "added_cations_1e14_per_cm2": {"Pr": 10.88}, "method": "Learned potentials made this structure. NEP89 quenched the two films, and PET-MAD relaxed them, and then, with every mass set to 25 u, melted the middle of the stack at 5000 K, held it at 3200 K for 4.5 ps, cooled it to 1400 K in 9 ps and then to 100 K, and relaxed it. r²SCAN in our DFT code at 500 eV (PAW, Γ point, dipole correction) then relaxed it for up to 12 steps, towards 0.12 eV/Å. Atoms tagged 0 stayed where the potentials put them, and those tagged 2 moved as one body. The undoped stacks' and crystalline oxides' values were calculated beforehand in our DFT code, with the same PAW files. A threshold shift is the vacuum step of a blank, which is the same stack with a layer of HfO₂, less this stack's. The learned potential is poor for open 4f shells, so it melted La in place of Pr, and only the DFT relaxation tells the two apart. There Pr is trivalent, with its 4f electrons held in the core, so their levels are left out of the gap. The blank's layer has as many cations as this one. What HSE06 adds to the blank is taken from a blank with eight. No cell was tested for whether bonds still join the silica to the hafnia.", "check_against_measurements": "At this dose the method failed its check. With La, Al and Y, mean shifts from the blank were 0.37 V off, where predicting no shift gives 0.29, though the three came out in the measured order. From the stack with no layer, which wasn't the check's zero, they were 0.20 V off. The measured values were interpolated or scaled from other doses, and the other elements and quantities are unchecked at this one. No measured shift was compared for Pr.", "limits": "There is no silicon channel, gate metal or fixed charge, and the layer was put at the interface by hand. The potentials have no explicit long-range electrostatics. PET-MAD's energies favour large dipoles more than r²SCAN's do, so it probably exaggerates differences between layers. The slab's free faces can set its gap. The melt's height is fixed by an assumed volume for each oxide, which the added thickness mostly repeats.", "note": "This is one small glass. Its step scatters from glass to glass by 0.6 to 1.2 V, depending on the layer, so only the mean of many is a prediction. A state's shares are as our DFT code divides it among the atoms, and another division would give other shares.", "caution": "Some of these results are doubtful; see the notes after them.", "zero_of_the_shifts": "The blank only adds HfO₂ to HfO₂, which should shift nothing, yet its vacuum step lies 0.41 ± 0.05 V from that of the stack with no layer, for an unknown cause. So the zero of these shifts is unsure by about that much, and those from the blank were mostly more negative than the measured ones.", "threshold_shift_of_all_cells_V": {"mean": -0.858, "standard_error": 0.08, "cells": 127, "mean_from_the_stack_with_no_layer": -0.445}, "r2SCAN": {"vacuum_step_hafnia_less_silica_eV": -2.325, "slab_gap_eV": 3.435, "highest_filled_state_shares": {"O": 0.96, "Si": 0.02, "Hf": 0.0, "Pr": 0.02}, "lowest_empty_state_shares": {"O": 0.41, "Si": 0.0, "Hf": 0.59, "Pr": 0.01}, "threshold_shift_V": 0.968, "largest_force_left_eV_per_angstrom": 0.094, "dopants": {"Pr": {"effective_coordination_number": 5.64, "oxygen_bond_angstrom": 2.418, "share_of_its_oxygens_on_Si": 0.43, "share_of_its_oxygens_on_Hf": 0.64}}, "Si_O_Si_bridges": 39, "oxygens_on_one_Si": 18, "O_O_bonds": 0}, "structure_from_the_learned_potentials": {"cell_angstrom": [10.5, 10.5, 31.0], "elements": "O Si O Si O O O Si Si Si Si O O O O O O O Si O O O O O O O O Si Si O O O Si Si Si Si O O O O O Si O Si Si O O Si O O O Si Si Si O O Si O O O O O O O O O O Si Si O O Si O O O O Hf O Hf O Hf O O O O O O O Hf O O O O Hf O Hf Hf Hf Hf Hf O O O O O O O O Hf Hf O O O O O O O O Hf Hf O O Hf O Hf O O Hf O Hf O Hf O O Hf O Hf O Hf Hf O Hf O O O O Pr O Pr O O Pr O Pr O Pr O O Pr O Pr O Pr O O Pr Pr O O Pr O O O Pr", "tags": "111000110111011110001100110111010010110011110001111000000001000001000001122112111111121221121221221122221211112111222112122222222112112122121122111111111111111111111111111111", "positions_angstrom": [[0.433, 3.553, 11.636], [4.761, 10.405, 15.428], [9.402, 5.27, 10.046], [8.991, 2.382, 6.445], [5.299, 9.043, 7.344], [9.316, 6.219, 5.359], [5.88, 9.965, 14.346], [8.872, 0.738, 11.655], [4.609, 7.704, 7.927], [1.991, 3.31, 11.098], [6.424, 3.348, 15.196], [1.87, 9.933, 10.013], [9.418, 9.768, 7.706], [8.59, 0.943, 10.068], [6.886, 5.652, 9.774], [5.43, 6.192, 11.811], [4.284, 5.17, 9.668], [3.86, 3.095, 8.232], [1.38, 1.75, 6.804], [6.755, 5.609, 5.351], [8.562, 2.101, 12.491], [4.889, 7.634, 9.536], [10.026, 8.776, 5.358], [5.055, 3.831, 6.092], [10.482, 0.353, 11.644], [6.594, 2.611, 9.979], [8.08, 2.36, 7.799], [5.384, 6.222, 10.208], [2.155, 1.392, 15.32], [9.791, 2.192, 17.136], [10.437, 7.407, 7.556], [7.37, 7.381, 14.101], [5.292, 5.45, 6.025], [2.692, 6.386, 6.376], [2.565, 0.78, 9.484], [8.342, 5.941, 8.985], [8.961, 4.974, 12.689], [0.661, 6.163, 11.826], [0.071, 2.704, 6.717], [8.96, 0.892, 5.74], [1.89, 4.138, 9.704], [0.666, 9.541, 10.988], [2.259, 1.556, 16.962], [1.034, 7.249, 12.973], [9.948, 10.167, 6.208], [8.339, 5.241, 7.544], [8.464, 3.611, 5.526], [7.456, 1.589, 9.103], [10.321, 7.398, 14.065], [2.404, 6.862, 13.739], [6.6, 8.134, 16.951], [4.161, 2.634, 6.71], [5.199, 0.071, 7.859], [8.218, 5.172, 5.925], [0.951, 0.298, 6.206], [2.693, 2.35, 6.038], [10.4, 7.28, 5.926], [2.547, 5.174, 7.469], [3.906, 0.121, 8.837], [10.195, 8.648, 10.029], [8.208, 7.57, 8.825], [5.4, 6.366, 7.392], [3.919, 6.022, 5.342], [6.625, 0.3, 8.566], [1.715, 1.569, 8.367], [2.529, 1.801, 10.754], [4.995, 1.237, 6.733], [9.597, 8.398, 8.556], [3.162, 4.442, 8.797], [3.12, 7.67, 7.27], [1.366, 6.71, 5.524], [10.111, 4.985, 11.524], [9.014, 6.811, 16.541], [1.892, 9.617, 25.654], [1.893, 6.119, 25.658], [0.26, 9.722, 21.889], [10.037, 4.322, 21.31], [1.89, 2.616, 25.655], [8.839, 6.046, 14.698], [9.944, 7.602, 19.157], [4.704, 0.873, 21.397], [6.334, 3.483, 18.683], [5.5, 2.734, 21.97], [5.691, 5.152, 21.187], [3.049, 10.052, 21.513], [4.297, 4.369, 23.645], [0.78, 0.512, 15.226], [9.546, 4.375, 23.644], [3.043, 7.868, 25.23], [5.104, 7.779, 20.545], [7.34, 6.524, 18.92], [9.55, 7.867, 23.645], [0.344, 2.534, 21.98], [3.039, 0.867, 25.227], [6.818, 0.87, 23.841], [6.958, 6.787, 20.768], [0.457, 9.617, 24.125], [5.708, 6.119, 24.129], [3.504, 8.006, 21.617], [10.429, 7.835, 21.028], [9.543, 0.874, 23.642], [1.572, 4.369, 23.84], [9.583, 9.621, 25.593], [9.581, 2.621, 25.594], [0.233, 6.147, 22.032], [9.585, 6.119, 25.6], [1.529, 5.692, 17.484], [5.761, 3.402, 13.71], [2.401, 6.004, 19.248], [3.924, 4.195, 21.498], [6.822, 4.37, 23.839], [7.415, 9.674, 19.086], [1.578, 9.241, 17.443], [3.122, 5.993, 21.642], [4.293, 0.868, 23.644], [7.144, 6.118, 25.658], [4.334, 9.62, 25.602], [1.942, 7.78, 20.328], [0.531, 0.37, 17.447], [8.288, 0.869, 25.226], [5.82, 9.827, 22.062], [4.334, 6.116, 25.598], [8.293, 7.868, 25.229], [1.577, 7.868, 23.839], [3.039, 4.366, 25.229], [7.141, 2.621, 25.656], [6.824, 7.867, 23.84], [5.704, 2.62, 24.128], [7.143, 9.617, 25.655], [1.427, 0.912, 21.247], [8.16, 5.205, 21.342], [5.705, 9.618, 24.13], [8.959, 3.428, 19.797], [0.77, 4.832, 19.836], [0.454, 2.619, 24.126], [3.032, 2.252, 21.269], [8.291, 4.369, 25.228], [1.568, 0.868, 23.838], [7.031, 3.564, 20.508], [0.456, 6.12, 24.129], [4.677, 0.733, 19.447], [8.397, 8.24, 17.972], [4.299, 7.874, 23.648], [4.331, 2.618, 25.597], [8.178, 10.001, 12.419], [9.181, 9.934, 17.017], [2.165, 7.549, 16.165], [7.3, 4.741, 15.408], [8.138, 10.391, 21.581], [7.439, 2.128, 15.526], [5.094, 3.536, 16.168], [5.789, 5.846, 17.128], [4.022, 9.01, 15.822], [4.989, 9.118, 18.304], [3.601, 4.386, 19.474], [3.5, 4.38, 14.153], [8.367, 8.103, 21.263], [7.189, 1.55, 20.53], [5.072, 7.7, 13.672], [1.249, 8.659, 12.203], [4.105, 2.486, 18.075], [5.356, 0.569, 16.801], [9.975, 4.66, 17.758], [10.1, 4.595, 15.362], [3.804, 6.983, 18.074], [9.827, 2.552, 14.557], [6.922, 3.847, 11.759], [3.599, 0.878, 14.77], [4.514, 6.224, 15.246], [8.164, 9.432, 14.544], [3.062, 3.937, 12.08], [0.745, 0.786, 19.453], [1.808, 2.804, 14.639], [7.712, 1.358, 17.933]]}, "structure_after_r2SCAN": {"cell_angstrom": [10.5, 10.5, 31.0], "elements": "O Si O Si O O O Si Si Si Si O O O O O O O Si O O O O O O O O Si Si O O O Si Si Si Si O O O O O Si O Si Si O O Si O O O Si Si Si O O Si O O O O O O O O O O Si Si O O Si O O O O Hf O Hf O Hf O O O O O O O Hf O O O O Hf O Hf Hf Hf Hf Hf O O O O O O O O Hf Hf O O O O O O O O Hf Hf O O Hf O Hf O O Hf O Hf O Hf O O Hf O Hf O Hf Hf O Hf O O O O Pr O Pr O O Pr O Pr O Pr O O Pr O Pr O Pr O O Pr Pr O O Pr O O O Pr", "tags": "111000110111011110001100110111010010110011110001111000000001000001000001122112111111121221121221221122221211112111222112122222222112112122121122111111111111111111111111111111", "positions_angstrom": [[0.42, 3.551, 11.6], [4.731, 10.199, 15.392], [9.457, 5.279, 9.972], [8.991, 2.382, 6.445], [5.299, 9.043, 7.344], [9.316, 6.219, 5.359], [5.716, 9.74, 14.196], [8.874, 0.76, 11.639], [4.609, 7.704, 7.927], [1.979, 3.316, 11.066], [6.438, 2.966, 14.942], [1.89, 9.929, 10.056], [9.418, 9.768, 7.706], [8.574, 0.923, 10.056], [6.902, 5.628, 9.77], [5.447, 6.112, 11.782], [4.285, 5.166, 9.655], [3.86, 3.095, 8.232], [1.38, 1.75, 6.804], [6.755, 5.609, 5.351], [8.563, 2.158, 12.418], [4.904, 7.62, 9.538], [10.026, 8.776, 5.358], [5.055, 3.831, 6.092], [10.495, 0.421, 11.611], [6.58, 2.614, 9.942], [8.08, 2.36, 7.799], [5.4, 6.195, 10.178], [2.142, 1.212, 15.276], [9.77, 1.974, 16.949], [10.437, 7.407, 7.556], [7.284, 7.146, 14.087], [5.292, 5.45, 6.025], [2.692, 6.386, 6.376], [2.565, 0.775, 9.488], [8.342, 5.941, 8.985], [8.915, 5.003, 12.54], [0.663, 6.17, 11.8], [0.071, 2.704, 6.717], [8.96, 0.892, 5.74], [1.871, 4.135, 9.671], [0.643, 9.568, 10.997], [2.24, 1.264, 16.925], [1.006, 7.242, 12.969], [9.948, 10.167, 6.208], [8.339, 5.241, 7.544], [8.464, 3.611, 5.526], [7.452, 1.588, 9.093], [10.305, 7.248, 14.102], [2.42, 6.904, 13.682], [6.685, 8.088, 16.652], [4.161, 2.634, 6.71], [5.199, 0.071, 7.859], [8.218, 5.172, 5.925], [0.951, 0.298, 6.206], [2.693, 2.35, 6.038], [10.4, 7.28, 5.926], [2.547, 5.174, 7.469], [3.906, 0.121, 8.837], [10.188, 8.673, 10.026], [8.208, 7.57, 8.825], [5.4, 6.366, 7.392], [3.919, 6.022, 5.342], [6.625, 0.3, 8.566], [1.715, 1.569, 8.367], [2.541, 1.812, 10.747], [4.995, 1.237, 6.733], [9.597, 8.398, 8.556], [3.162, 4.442, 8.797], [3.12, 7.67, 7.27], [1.366, 6.71, 5.524], [10.128, 4.991, 11.449], [8.634, 6.254, 16.562], [1.772, 9.254, 25.461], [1.773, 5.756, 25.465], [0.117, 9.373, 21.701], [9.988, 4.01, 21.034], [1.77, 2.253, 25.461], [8.825, 5.846, 14.534], [9.768, 7.09, 18.989], [4.488, 0.502, 21.232], [6.326, 3.28, 18.487], [5.418, 2.347, 21.735], [5.605, 4.885, 21.199], [2.867, 9.696, 21.354], [4.177, 4.006, 23.452], [0.774, 0.349, 15.091], [9.427, 4.012, 23.45], [2.923, 7.504, 25.037], [4.906, 7.518, 20.498], [6.914, 6.624, 18.792], [9.43, 7.504, 23.452], [0.178, 2.191, 21.779], [2.919, 0.504, 25.034], [6.698, 0.506, 23.648], [6.792, 6.57, 20.687], [0.337, 9.254, 23.932], [5.588, 5.756, 23.936], [3.27, 7.641, 21.48], [10.283, 7.467, 20.824], [9.424, 0.51, 23.449], [1.452, 4.006, 23.647], [9.463, 9.258, 25.4], [9.461, 2.258, 25.401], [0.128, 5.811, 21.852], [9.465, 5.756, 25.407], [1.625, 5.349, 17.31], [5.662, 2.989, 13.509], [2.476, 5.656, 19.067], [3.829, 3.832, 21.329], [6.702, 4.007, 23.646], [7.467, 9.469, 18.971], [1.31, 8.863, 17.271], [2.996, 5.612, 21.449], [4.173, 0.505, 23.451], [7.024, 5.755, 25.464], [4.214, 9.257, 25.409], [1.794, 7.4, 20.123], [0.476, 0.071, 17.255], [8.169, 0.506, 25.033], [5.753, 9.556, 21.874], [4.214, 5.753, 25.405], [8.173, 7.505, 25.035], [1.457, 7.505, 23.645], [2.92, 4.003, 25.035], [7.021, 2.258, 25.462], [6.704, 7.504, 23.647], [5.584, 2.257, 23.935], [7.023, 9.254, 25.462], [1.255, 0.574, 21.063], [8.094, 4.995, 21.068], [5.585, 9.254, 23.936], [8.905, 3.317, 19.477], [0.824, 4.475, 19.681], [0.334, 2.256, 23.932], [2.875, 1.901, 21.162], [8.171, 4.006, 25.035], [1.448, 0.505, 23.645], [6.977, 3.35, 20.317], [0.336, 5.757, 23.936], [4.626, 0.413, 19.301], [8.352, 8.013, 17.818], [4.179, 7.511, 23.454], [4.211, 2.255, 25.404], [8.235, 10.048, 12.472], [9.097, 9.692, 16.806], [2.297, 7.23, 16.08], [7.324, 4.362, 14.982], [8.04, 10.128, 21.413], [7.445, 1.754, 15.312], [5.184, 3.265, 15.99], [6.072, 5.628, 16.757], [3.998, 8.847, 15.902], [5.104, 8.774, 18.209], [3.621, 3.99, 19.327], [3.586, 4.075, 14.116], [8.257, 7.839, 21.099], [7.41, 1.407, 20.286], [4.991, 7.532, 13.57], [1.134, 8.684, 12.253], [4.187, 2.192, 17.868], [5.446, 0.355, 16.712], [10.025, 4.402, 17.563], [10.121, 4.434, 15.172], [3.88, 6.676, 17.956], [9.838, 2.342, 14.471], [6.916, 3.818, 11.735], [3.595, 0.709, 14.751], [4.478, 5.998, 15.145], [7.971, 9.3, 14.555], [3.029, 3.997, 12.027], [0.561, 0.447, 19.287], [1.835, 2.659, 14.66], [7.735, 1.156, 17.816]]}, "notes_on_the_results": {"known_limit": "Where our DFT code holds a lanthanide's 4f shell in the core, it uses pslibrary's PAW files with an added f projector. That projector was set by agreement with VASP, so a repeat in VASP isn't wholly independent. "}, "run_times": ["melt and quench of 2 cells with the learned potential PET-MAD, 64 runs (174 atoms): 2,315 to 6,805 s each on 4 vCPUs (AMD EPYC, Intel Xeon).", "r²SCAN relaxation in our DFT code, 128 runs (174 atoms): 188 to 1,014 s each on 16 vCPUs (AMD EPYC, Intel Xeon).", "HSE06 single point in our DFT code, 4 runs (174 atoms): 614 to 946 s each on 16 vCPUs (AMD EPYC, Intel Xeon)."]}